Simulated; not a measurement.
{"material": "amorphous Sr₀.₈Zr₀.₂O₁.₂ on GaN", "family": "amorphous insulators on GaN and silicon carbide", "design": {"channel": "GaN", "host": "Sr", "guest": "Zr", "share": 0.2, "nitrogen": 0}, "what": "one periodic stack of amorphous Sr₀.₈Zr₀.₂O₁.₂ and GaN(0001), with two interfaces", "formula": "Ga120Sr40Zr10H18N120O69", "method": "Quenched from the melt with the learned potential PET-MAD, and partly relaxed in r²SCAN with the channel's inner planes held. The barriers use this stack's line-up, HSE06 edges for the channel, and dielectric-dependent PBE0 edges for the vibrating glass. The channel is two mirrored halves, whose backs are capped with hydrogen and face each other across a gap.", "check_against_measurements": {"summary": "Barriers for holes were compared with 18 photoemission values from three groups, mostly of simple oxides on GaN. A change of insulator within one group's values was 0.63 eV off, against 1.03 eV for predicting no change, but among the metal oxides alone it was hardly better than predicting no change. Barriers for electrons failed the same check (1.6 eV off, no better than no change), and oxynitrides, the interface's own dipole and the other properties are unchecked.", "properties": {"barrier for holes": {"bar": "missed, with an error in a change of 0.63 eV, where 0.5 was allowed and predicting no change gives 1.03", "least_change_taken_as_resolved": "0.65 eV"}}, "failed": {"barrier for electrons": "an error in a change of 1.63 eV, against a bar of 0.50 and 1.60 for predicting no change"}}, "known_limit": "Against 12 measured cases on GaN and SiC, ten of this method's conduction edges were within about 0.8 eV, as often high as low. MgO's was about 3 eV too low, and that of an oxide of Al and Ti 1.5 eV too high. So a change in the barrier for electrons between insulators was no better than predicting none.", "caveats": ["By our own rule, a cell is partly crystallised if its cations' strongest Bragg peak is over half a perfect crystal's. Glassy ones have 0.15 to 0.4 of it, and some lie between.", "The hybrid's gaps of these glasses can miss those of real films by about 2 eV either way. Silica's is 9.9 eV against a measured 8.9 (Afanas'ev and Stesmans, 2000), and MgO's barriers on GaN are 2.3 eV for holes and 0.1 for electrons, against a measured 1.2 and 2.8 (Supardan and colleagues, 2019)."], "quench_ps": 13.8, "partly_crystallised": false, "strongest_bragg_peak_of_the_cations": 0.292, "barriers_ev": {"electrons": 1.511, "holes": 0.13}, "r2scan_gap_at_one_k_point_ev": 1.67, "largest_force_left_ev_angstrom": 0.077, "structure_from_learned_potential": {"lattice_angstrom": [[9.567, 5.524, 0.0], [-9.567, 5.524, 0.0], [0.0, 0.0, 52.094]], "sites_fractional": [["Ga", 0.0121, 0.5067, 0.5405], ["Ga", 0.1745, 0.8394, 0.5427], ["Ga", 0.9861, 0.9847, 0.54], ["Ga", 0.1604, 0.3263, 0.5299], ["Ga", 0.3489, 0.6611, 0.5364], ["Ga", 0.3342, 0.174, 0.5435], ["Ga", 0.4996, 0.5178, 0.5394], ["Ga", 0.6644, 0.8351, 0.529], ["Ga", 0.5055, 0.9993, 0.5392], ["Ga", 0.6748, 0.3334, 0.5413], ["Ga", 0.8284, 0.6628, 0.5388], ["Ga", 0.8348, 0.1699, 0.5409], ["N", 0.1808, 0.6729, 0.5282], ["N", 0.3392, 0.0086, 0.5288], ["N", 0.1587, 0.1565, 0.5274], ["N", 0.328, 0.4892, 0.5234], ["N", 0.4978, 0.8343, 0.5234], ["N", 0.5059, 0.3445, 0.5302], ["N", 0.6669, 0.6687, 0.524], ["N", 0.8326, 0.0042, 0.5257], ["N", 0.6696, 0.1677, 0.5266], ["N", 0.84, 0.5004, 0.5276], ["N", 0.0018, 0.8278, 0.5273], ["N", 0.998, 0.3352, 0.5256], ["Ga", 0.1678, 0.6682, 0.4898], ["Ga", 0.3336, 0.0009, 0.4904], ["Ga", 0.1665, 0.1624, 0.4886], ["Ga", 0.3344, 0.5003, 0.4866], ["Ga", 0.4977, 0.8344, 0.4866], ["Ga", 0.501, 0.3343, 0.4907], ["Ga", 0.667, 0.6645, 0.487], ["Ga", 0.8364, 0.0038, 0.4879], ["Ga", 0.667, 0.167, 0.4894], ["Ga", 0.8339, 0.4992, 0.4897], ["Ga", 0.0008, 0.832, 0.4896], ["Ga", 0.9971, 0.334, 0.488], ["N", 0.0, 0.5, 0.4765], ["N", 0.1667, 0.8333, 0.4765], ["N", 0.0, 0.0, 0.4765], ["N", 0.1667, 0.3333, 0.4765], ["N", 0.3333, 0.6667, 0.4765], ["N", 0.3333, 0.1667, 0.4765], ["N", 0.5, 0.5, 0.4765], ["N", 0.6667, 0.8333, 0.4765], ["N", 0.5, 0.0, 0.4765], ["N", 0.6667, 0.3333, 0.4765], ["N", 0.8333, 0.6667, 0.4765], ["N", 0.8333, 0.1667, 0.4765], ["Ga", 0.0, 0.5, 0.4389], ["Ga", 0.1667, 0.8333, 0.4389], ["Ga", 0.0, 0.0, 0.4389], ["Ga", 0.1667, 0.3333, 0.4389], ["Ga", 0.3333, 0.6667, 0.4389], ["Ga", 0.3333, 0.1667, 0.4389], ["Ga", 0.5, 0.5, 0.4389], ["Ga", 0.6667, 0.8333, 0.4389], ["Ga", 0.5, 0.0, 0.4389], ["Ga", 0.6667, 0.3333, 0.4389], ["Ga", 0.8333, 0.6667, 0.4389], ["Ga", 0.8333, 0.1667, 0.4389], ["N", 0.1667, 0.6667, 0.4266], ["N", 0.3333, 1.0, 0.4266], ["N", 0.1667, 0.1667, 0.4266], ["N", 0.3333, 0.5, 0.4266], ["N", 0.5, 0.8333, 0.4266], ["N", 0.5, 0.3333, 0.4266], ["N", 0.6667, 0.6667, 0.4266], ["N", 0.8333, 1.0, 0.4266], ["N", 0.6667, 0.1667, 0.4266], ["N", 0.8333, 0.5, 0.4266], ["N", 0.0, 0.8333, 0.4266], ["N", 1.0, 0.3333, 0.4266], ["Ga", 0.1667, 0.6667, 0.389], ["Ga", 0.3333, 1.0, 0.389], ["Ga", 0.1667, 0.1667, 0.389], ["Ga", 0.3333, 0.5, 0.389], ["Ga", 0.5, 0.8333, 0.389], ["Ga", 0.5, 0.3333, 0.389], ["Ga", 0.6667, 0.6667, 0.389], ["Ga", 0.8333, 1.0, 0.389], ["Ga", 0.6667, 0.1667, 0.389], ["Ga", 0.8333, 0.5, 0.389], ["Ga", 0.0, 0.8333, 0.389], ["Ga", 1.0, 0.3333, 0.389], ["N", 0.0, 0.5, 0.3767], ["N", 0.1667, 0.8333, 0.3767], ["N", 0.0, 0.0, 0.3767], ["N", 0.1667, 0.3333, 0.3767], ["N", 0.3333, 0.6667, 0.3767], ["N", 0.3333, 0.1667, 0.3767], ["N", 0.5, 0.5, 0.3767], ["N", 0.6667, 0.8333, 0.3767], ["N", 0.5, 0.0, 0.3767], ["N", 0.6667, 0.3333, 0.3767], ["N", 0.8333, 0.6667, 0.3767], ["N", 0.8333, 0.1667, 0.3767], ["Ga", 0.0, 0.5, 0.3392], ["Ga", 0.1667, 0.8333, 0.3392], ["Ga", 0.0, 0.0, 0.3392], ["Ga", 0.1667, 0.3333, 0.3392], ["Ga", 0.3333, 0.6667, 0.3392], ["Ga", 0.3333, 0.1667, 0.3392], ["Ga", 0.5, 0.5, 0.3392], ["Ga", 0.6667, 0.8333, 0.3392], ["Ga", 0.5, 0.0, 0.3392], ["Ga", 0.6667, 0.3333, 0.3392], ["Ga", 0.8333, 0.6667, 0.3392], ["Ga", 0.8333, 0.1667, 0.3392], ["N", 0.1667, 0.6667, 0.3269], ["N", 0.3333, 1.0, 0.3269], ["N", 0.1667, 0.1667, 0.3269], ["N", 0.3333, 0.5, 0.3269], ["N", 0.5, 0.8333, 0.3269], ["N", 0.5, 0.3333, 0.3269], ["N", 0.6667, 0.6667, 0.3269], ["N", 0.8333, 1.0, 0.3269], ["N", 0.6667, 0.1667, 0.3269], ["N", 0.8333, 0.5, 0.3269], ["N", 0.0, 0.8333, 0.3269], ["N", 1.0, 0.3333, 0.3269], ["H", 0.3333, 1.0, 0.3073], ["H", 0.1667, 0.1667, 0.3073], ["H", 0.3333, 0.5, 0.3073], ["H", 0.5, 0.8333, 0.3073], ["H", 0.6667, 0.6667, 0.3073], ["H", 0.6667, 0.1667, 0.3073], ["H", 0.8333, 0.5, 0.3073], ["H", 0.0, 0.8333, 0.3073], ["H", 1.0, 0.3333, 0.3073], ["Ga", 0.9979, 0.5075, 0.9997], ["Ga", 0.1658, 0.8326, 0.0088], ["Ga", 0.0027, 0.0071, 0.0], ["Ga", 0.1722, 0.3336, 1.0], ["Ga", 0.3399, 0.6688, 0.9983], ["Ga", 0.3289, 0.162, 0.9988], ["Ga", 0.5019, 0.492, 0.9979], ["Ga", 0.668, 0.8331, 0.9976], ["Ga", 0.505, 0.0043, 0.9989], ["Ga", 0.6763, 0.3421, 0.9989], ["Ga", 0.8341, 0.6688, 0.9991], ["Ga", 0.8361, 0.1693, 0.0069], ["N", 0.1711, 0.6669, 0.0129], ["N", 0.3356, 0.9998, 0.0126], ["N", 0.1681, 0.1672, 0.0132], ["N", 0.3376, 0.5013, 0.0115], ["N", 0.5049, 0.8372, 0.0114], ["N", 0.5003, 0.3248, 0.0116], ["N", 0.6663, 0.6667, 0.0112], ["N", 0.8326, 0.9996, 0.0126], ["N", 0.6697, 0.1712, 0.0124], ["N", 0.8354, 0.507, 0.0135], ["N", 0.9998, 0.8377, 0.0125], ["N", 0.0039, 0.3395, 0.0115], ["Ga", 0.1679, 0.6643, 0.0507], ["Ga", 0.3363, 0.003, 0.0506], ["Ga", 0.1675, 0.1669, 0.05], ["Ga", 0.3351, 0.5006, 0.0491], ["Ga", 0.5009, 0.8336, 0.049], ["Ga", 0.5002, 0.3327, 0.0491], ["Ga", 0.6657, 0.6661, 0.0489], ["Ga", 0.8323, 0.9976, 0.0505], ["Ga", 0.6652, 0.1677, 0.0503], ["Ga", 0.8331, 0.5008, 0.0501], ["Ga", 0.9971, 0.8333, 0.0507], ["Ga", 0.0027, 0.336, 0.0502], ["N", 0.0, 0.5, 0.0621], ["N", 0.1667, 0.8333, 0.0621], ["N", 0.0, 0.0, 0.0621], ["N", 0.1667, 0.3333, 0.0621], ["N", 0.3333, 0.6667, 0.0621], ["N", 0.3333, 0.1667, 0.0621], ["N", 0.5, 0.5, 0.0621], ["N", 0.6667, 0.8333, 0.0621], ["N", 0.5, 0.0, 0.0621], ["N", 0.6667, 0.3333, 0.0621], ["N", 0.8333, 0.6667, 0.0621], ["N", 0.8333, 0.1667, 0.0621], ["Ga", 0.0, 0.5, 0.0997], ["Ga", 0.1667, 0.8333, 0.0997], ["Ga", 0.0, 0.0, 0.0997], ["Ga", 0.1667, 0.3333, 0.0997], ["Ga", 0.3333, 0.6667, 0.0997], ["Ga", 0.3333, 0.1667, 0.0997], ["Ga", 0.5, 0.5, 0.0997], ["Ga", 0.6667, 0.8333, 0.0997], ["Ga", 0.5, 0.0, 0.0997], ["Ga", 0.6667, 0.3333, 0.0997], ["Ga", 0.8333, 0.6667, 0.0997], ["Ga", 0.8333, 0.1667, 0.0997], ["N", 0.1667, 0.6667, 0.112], ["N", 0.3333, 1.0, 0.112], ["N", 0.1667, 0.1667, 0.112], ["N", 0.3333, 0.5, 0.112], ["N", 0.5, 0.8333, 0.112], ["N", 0.5, 0.3333, 0.112], ["N", 0.6667, 0.6667, 0.112], ["N", 0.8333, 1.0, 0.112], ["N", 0.6667, 0.1667, 0.112], ["N", 0.8333, 0.5, 0.112], ["N", 0.0, 0.8333, 0.112], ["N", 1.0, 0.3333, 0.112], ["Ga", 0.1667, 0.6667, 0.1496], ["Ga", 0.3333, 1.0, 0.1496], ["Ga", 0.1667, 0.1667, 0.1496], ["Ga", 0.3333, 0.5, 0.1496], ["Ga", 0.5, 0.8333, 0.1496], ["Ga", 0.5, 0.3333, 0.1496], ["Ga", 0.6667, 0.6667, 0.1496], ["Ga", 0.8333, 1.0, 0.1496], ["Ga", 0.6667, 0.1667, 0.1496], ["Ga", 0.8333, 0.5, 0.1496], ["Ga", 0.0, 0.8333, 0.1496], ["Ga", 1.0, 0.3333, 0.1496], ["N", 0.0, 0.5, 0.1619], ["N", 0.1667, 0.8333, 0.1619], ["N", 0.0, 0.0, 0.1619], ["N", 0.1667, 0.3333, 0.1619], ["N", 0.3333, 0.6667, 0.1619], ["N", 0.3333, 0.1667, 0.1619], ["N", 0.5, 0.5, 0.1619], ["N", 0.6667, 0.8333, 0.1619], ["N", 0.5, 0.0, 0.1619], ["N", 0.6667, 0.3333, 0.1619], ["N", 0.8333, 0.6667, 0.1619], ["N", 0.8333, 0.1667, 0.1619], ["Ga", 0.0, 0.5, 0.1994], ["Ga", 0.1667, 0.8333, 0.1994], ["Ga", 0.0, 0.0, 0.1994], ["Ga", 0.1667, 0.3333, 0.1994], ["Ga", 0.3333, 0.6667, 0.1994], ["Ga", 0.3333, 0.1667, 0.1994], ["Ga", 0.5, 0.5, 0.1994], ["Ga", 0.6667, 0.8333, 0.1994], ["Ga", 0.5, 0.0, 0.1994], ["Ga", 0.6667, 0.3333, 0.1994], ["Ga", 0.8333, 0.6667, 0.1994], ["Ga", 0.8333, 0.1667, 0.1994], ["N", 0.1667, 0.6667, 0.2117], ["N", 0.3333, 1.0, 0.2117], ["N", 0.1667, 0.1667, 0.2117], ["N", 0.3333, 0.5, 0.2117], ["N", 0.5, 0.8333, 0.2117], ["N", 0.5, 0.3333, 0.2117], ["N", 0.6667, 0.6667, 0.2117], ["N", 0.8333, 1.0, 0.2117], ["N", 0.6667, 0.1667, 0.2117], ["N", 0.8333, 0.5, 0.2117], ["N", 0.0, 0.8333, 0.2117], ["N", 1.0, 0.3333, 0.2117], ["H", 0.3333, 1.0, 0.2313], ["H", 0.1667, 0.1667, 0.2313], ["H", 0.3333, 0.5, 0.2313], ["H", 0.5, 0.8333, 0.2313], ["H", 0.6667, 0.6667, 0.2313], ["H", 0.6667, 0.1667, 0.2313], ["H", 0.8333, 0.5, 0.2313], ["H", 0.0, 0.8333, 0.2313], ["H", 1.0, 0.3333, 0.2313], ["O", 0.0441, 0.3293, 0.6211], ["Sr", 0.7885, 0.0329, 0.7094], ["Sr", 0.9443, 0.7739, 0.8259], ["O", 0.3082, 0.1991, 0.5769], ["O", 0.5299, 0.2378, 0.6196], ["O", 0.32, 0.8412, 0.713], ["O", 0.0864, 0.5242, 0.7214], ["O", 0.0087, 0.1726, 0.6856], ["O", 0.6341, 0.8159, 0.8645], ["O", 0.6784, 0.1725, 0.7027], ["O", 0.6975, 0.3699, 0.7604], ["Sr", 0.4237, 0.9214, 0.7921], ["O", 0.1544, 0.7676, 0.8045], ["Sr", 0.4402, 0.0883, 0.7165], ["O", 0.5479, 0.5854, 0.7436], ["O", 0.7246, 0.3701, 0.9649], ["O", 0.6807, 0.0679, 0.8], ["O", 0.7342, 0.6965, 0.6263], ["O", 0.3381, 0.5075, 0.6873], ["Sr", 0.091, 0.8144, 0.8922], ["Sr", 0.9664, 0.7887, 0.5991], ["O", 0.3634, 0.0962, 0.7789], ["O", 0.3404, 0.6775, 0.9634], ["O", 0.3901, 0.6701, 0.6332], ["Sr", 0.1384, 0.4781, 0.9413], ["Sr", 0.9066, 0.1013, 0.6454], ["O", 0.0665, 0.0292, 0.6296], ["Sr", 0.0871, 0.2876, 0.8273], ["O", 0.269, 0.175, 0.7261], ["Sr", 0.3117, 0.153, 0.8209], ["O", 0.5078, 0.4594, 0.9642], ["O", 0.0963, 0.2709, 0.9115], ["O", 0.3074, 0.5534, 0.9096], ["Sr", 0.155, 0.054, 0.6817], ["O", 0.0644, 0.6598, 0.8572], ["O", 0.543, 0.9651, 0.5721], ["Sr", 0.6471, 0.464, 0.6023], ["Sr", 0.5049, 0.6216, 0.9379], ["O", 0.1654, 0.3102, 0.9653], ["O", 0.049, 0.5074, 0.5749], ["O", 0.7456, 0.4977, 0.6879], ["Zr", 0.9137, 0.365, 0.6004], ["O", 0.3875, 0.7732, 0.8323], ["O", 0.6561, 0.737, 0.7992], ["Sr", 0.8106, 0.7157, 0.726], ["O", 0.4086, 0.9124, 0.9104], ["O", 0.6876, 0.8426, 0.962], ["O", 0.221, 0.5005, 0.8567], ["O", 0.5033, 0.028, 0.9645], ["Sr", 0.8993, 0.6531, 0.6575], ["O", 0.7656, 0.8969, 0.9118], ["Sr", 0.1137, 0.6082, 0.7672], ["Zr", 0.1662, 0.1703, 0.9399], ["Sr", 0.8216, 0.9723, 0.7866], ["Sr", 0.3925, 0.7404, 0.8806], ["O", 0.4322, 0.9548, 0.6191], ["O", 0.3386, 0.274, 0.9156], ["Zr", 0.1768, 0.6394, 0.8297], ["Sr", 0.4627, 0.3231, 0.7583], ["O", 0.2314, 0.246, 0.8592], ["O", 0.8562, 0.6955, 0.9639], ["Sr", 0.2788, 0.8492, 0.9478], ["Sr", 0.1233, 0.9854, 0.759], ["Sr", 0.0878, 0.1793, 0.5913], ["Zr", 0.7361, 0.7267, 0.88], ["Zr", 0.495, 0.6228, 0.7769], ["O", 0.5509, 0.207, 0.8381], ["O", 0.0084, 0.8143, 0.6938], ["O", 0.462, 0.638, 0.5635], ["O", 0.7656, 0.6441, 0.5716], ["O", 0.9878, 0.0196, 0.9652], ["O", 0.7234, 0.5979, 0.8513], ["O", 0.0567, 0.9763, 0.9209], ["O", 0.3979, 0.4399, 0.7957], ["O", 0.1378, 0.6829, 0.6687], ["Sr", 0.3219, 0.7411, 0.5948], ["O", 0.3845, 0.0832, 0.6716], ["Sr", 0.7266, 0.299, 0.8014], ["Zr", 0.5922, 0.1175, 0.6015], ["O", 0.8871, 0.2104, 0.8574], ["Sr", 0.6341, 0.0001, 0.9318], ["Sr", 0.2926, 0.066, 0.6174], ["O", 0.1806, 0.844, 0.5778], ["Sr", 0.8158, 0.394, 0.7214], ["O", 0.8749, 0.9439, 0.7439], ["Sr", 0.5002, 0.6029, 0.8366], ["Sr", 0.9707, 0.0777, 0.8814], ["Sr", 0.1764, 0.3346, 0.7145], ["Sr", 0.55, 0.6383, 0.6598], ["O", 0.9336, 0.9519, 0.5737], ["O", 0.0566, 0.4689, 0.807], ["O", 0.6116, 0.8343, 0.6869], ["Sr", 0.6771, 0.7973, 0.5907], ["O", 0.8798, 0.1961, 0.5749], ["Zr", 0.8533, 0.534, 0.9383], ["O", 0.0049, 0.5486, 0.966], ["Zr", 0.2902, 0.3873, 0.8889], ["Zr", 0.1182, 0.7177, 0.707], ["Sr", 0.1815, 0.5005, 0.655], ["Sr", 0.4291, 0.6938, 0.7177], ["Sr", 0.4063, 0.8695, 0.6628], ["O", 0.3776, 0.7068, 0.7671], ["O", 0.0287, 0.7335, 0.7425], ["Sr", 0.5121, 0.2572, 0.9423], ["O", 0.0335, 0.61, 0.9175], ["O", 0.9327, 0.8554, 0.8678], ["Sr", 0.6012, 0.3686, 0.8729], ["O", 0.2871, 0.1204, 0.9641], ["O", 0.6973, 0.3057, 0.5761], ["O", 0.8038, 0.6748, 0.9157], ["O", 0.0493, 0.0321, 0.8059], ["O", 0.7496, 0.1717, 0.6248], ["Sr", 0.9788, 0.4312, 0.8815], ["Zr", 0.8639, 0.8563, 0.9405], ["Sr", 0.6329, 0.2644, 0.6628], ["O", 0.8681, 0.493, 0.6207], ["O", 0.505, 0.525, 0.8836], ["O", 0.7461, 0.3796, 0.9111], ["Sr", 0.648, 0.0403, 0.8453]]}, "structure_after_r2scan": {"lattice_angstrom": [[9.567, 5.524, 0.0], [-9.567, 5.524, 0.0], [0.0, 0.0, 52.094]], "sites_fractional": [["Ga", 0.0102, 0.5035, 0.5404], ["Ga", 0.1713, 0.8366, 0.5412], ["Ga", 0.9848, 0.9835, 0.5399], ["Ga", 0.1597, 0.3267, 0.5306], ["Ga", 0.3479, 0.6652, 0.5356], ["Ga", 0.3323, 0.1721, 0.5439], ["Ga", 0.5038, 0.5172, 0.5384], ["Ga", 0.6517, 0.8219, 0.5331], ["Ga", 0.5033, 0.0009, 0.5391], ["Ga", 0.6738, 0.332, 0.5413], ["Ga", 0.8305, 0.6638, 0.539], ["Ga", 0.8329, 0.1653, 0.5408], ["N", 0.1776, 0.6696, 0.5274], ["N", 0.3371, 0.0082, 0.5283], ["N", 0.1582, 0.1572, 0.5275], ["N", 0.3289, 0.4911, 0.5244], ["N", 0.4964, 0.8374, 0.5232], ["N", 0.5046, 0.3419, 0.53], ["N", 0.6696, 0.6665, 0.5234], ["N", 0.824, 0.9945, 0.5266], ["N", 0.6691, 0.1672, 0.5266], ["N", 0.8391, 0.4993, 0.5278], ["N", 0.001, 0.8282, 0.5266], ["N", 0.9965, 0.3325, 0.5253], ["Ga", 0.1674, 0.6677, 0.4896], ["Ga", 0.3338, 0.0012, 0.4904], ["Ga", 0.1661, 0.1623, 0.489], ["Ga", 0.3343, 0.5001, 0.487], ["Ga", 0.4994, 0.8352, 0.4869], ["Ga", 0.501, 0.334, 0.4908], ["Ga", 0.6679, 0.6661, 0.4872], ["Ga", 0.8333, 0.0009, 0.4891], ["Ga", 0.667, 0.1669, 0.4895], ["Ga", 0.8337, 0.4995, 0.49], ["Ga", 0.0003, 0.8321, 0.4895], ["Ga", 0.9968, 0.3335, 0.4881], ["N", 0.0, 0.5, 0.4765], ["N", 0.1667, 0.8333, 0.4765], ["N", 0.0, 0.0, 0.4765], ["N", 0.1667, 0.3333, 0.4765], ["N", 0.3333, 0.6667, 0.4765], ["N", 0.3333, 0.1667, 0.4765], ["N", 0.5, 0.5, 0.4765], ["N", 0.6667, 0.8333, 0.4765], ["N", 0.5, 0.0, 0.4765], ["N", 0.6667, 0.3333, 0.4765], ["N", 0.8333, 0.6667, 0.4765], ["N", 0.8333, 0.1667, 0.4765], ["Ga", 0.0, 0.5, 0.4389], ["Ga", 0.1667, 0.8333, 0.4389], ["Ga", 0.0, 0.0, 0.4389], ["Ga", 0.1667, 0.3333, 0.4389], ["Ga", 0.3333, 0.6667, 0.4389], ["Ga", 0.3333, 0.1667, 0.4389], ["Ga", 0.5, 0.5, 0.4389], ["Ga", 0.6667, 0.8333, 0.4389], ["Ga", 0.5, 0.0, 0.4389], ["Ga", 0.6667, 0.3333, 0.4389], ["Ga", 0.8333, 0.6667, 0.4389], ["Ga", 0.8333, 0.1667, 0.4389], ["N", 0.1667, 0.6667, 0.4266], ["N", 0.3333, 1.0, 0.4266], ["N", 0.1667, 0.1667, 0.4266], ["N", 0.3333, 0.5, 0.4266], ["N", 0.5, 0.8333, 0.4266], ["N", 0.5, 0.3333, 0.4266], ["N", 0.6667, 0.6667, 0.4266], ["N", 0.8333, 1.0, 0.4266], ["N", 0.6667, 0.1667, 0.4266], ["N", 0.8333, 0.5, 0.4266], ["N", 0.0, 0.8333, 0.4266], ["N", 1.0, 0.3333, 0.4266], ["Ga", 0.1667, 0.6667, 0.389], ["Ga", 0.3333, 1.0, 0.389], ["Ga", 0.1667, 0.1667, 0.389], ["Ga", 0.3333, 0.5, 0.389], ["Ga", 0.5, 0.8333, 0.389], ["Ga", 0.5, 0.3333, 0.389], ["Ga", 0.6667, 0.6667, 0.389], ["Ga", 0.8333, 1.0, 0.389], ["Ga", 0.6667, 0.1667, 0.389], ["Ga", 0.8333, 0.5, 0.389], ["Ga", 0.0, 0.8333, 0.389], ["Ga", 1.0, 0.3333, 0.389], ["N", 0.0, 0.5, 0.3767], ["N", 0.1667, 0.8333, 0.3767], ["N", 0.0, 0.0, 0.3767], ["N", 0.1667, 0.3333, 0.3767], ["N", 0.3333, 0.6667, 0.3767], ["N", 0.3333, 0.1667, 0.3767], ["N", 0.5, 0.5, 0.3767], ["N", 0.6667, 0.8333, 0.3767], ["N", 0.5, 0.0, 0.3767], ["N", 0.6667, 0.3333, 0.3767], ["N", 0.8333, 0.6667, 0.3767], ["N", 0.8333, 0.1667, 0.3767], ["Ga", 0.0, 0.5, 0.3392], ["Ga", 0.1667, 0.8333, 0.3392], ["Ga", 0.0, 0.0, 0.3392], ["Ga", 0.1667, 0.3333, 0.3392], ["Ga", 0.3333, 0.6667, 0.3392], ["Ga", 0.3333, 0.1667, 0.3392], ["Ga", 0.5, 0.5, 0.3392], ["Ga", 0.6667, 0.8333, 0.3392], ["Ga", 0.5, 0.0, 0.3392], ["Ga", 0.6667, 0.3333, 0.3392], ["Ga", 0.8333, 0.6667, 0.3392], ["Ga", 0.8333, 0.1667, 0.3392], ["N", 0.1667, 0.6667, 0.3269], ["N", 0.3333, 1.0, 0.3269], ["N", 0.1667, 0.1667, 0.3269], ["N", 0.3333, 0.5, 0.3269], ["N", 0.5, 0.8333, 0.3269], ["N", 0.5, 0.3333, 0.3269], ["N", 0.6667, 0.6667, 0.3269], ["N", 0.8333, 1.0, 0.3269], ["N", 0.6667, 0.1667, 0.3269], ["N", 0.8333, 0.5, 0.3269], ["N", 0.0, 0.8333, 0.3269], ["N", 1.0, 0.3333, 0.3269], ["H", 0.3333, 1.0, 0.3073], ["H", 0.1667, 0.1667, 0.3073], ["H", 0.3333, 0.5, 0.3073], ["H", 0.5, 0.8333, 0.3073], ["H", 0.6667, 0.6667, 0.3073], ["H", 0.6667, 0.1667, 0.3073], ["H", 0.8333, 0.5, 0.3073], ["H", 0.0, 0.8333, 0.3073], ["H", 1.0, 0.3333, 0.3073], ["Ga", 0.9954, 0.5077, 0.9996], ["Ga", 0.164, 0.8319, 0.0082], ["Ga", 0.0, 0.0056, 0.9995], ["Ga", 0.1703, 0.3321, 0.9996], ["Ga", 0.3363, 0.6672, 0.9984], ["Ga", 0.3253, 0.1598, 0.9984], ["Ga", 0.5004, 0.4923, 0.9975], ["Ga", 0.6656, 0.8321, 0.9976], ["Ga", 0.5033, 0.0032, 0.9987], ["Ga", 0.6739, 0.3399, 0.9989], ["Ga", 0.8313, 0.6672, 0.9989], ["Ga", 0.835, 0.1687, 0.0066], ["N", 0.1687, 0.6663, 0.0131], ["N", 0.334, 0.9991, 0.0126], ["N", 0.1655, 0.1656, 0.0131], ["N", 0.3357, 0.5, 0.0115], ["N", 0.5023, 0.8359, 0.0114], ["N", 0.4978, 0.3241, 0.0113], ["N", 0.6646, 0.666, 0.0113], ["N", 0.831, 0.999, 0.0126], ["N", 0.6683, 0.1698, 0.0125], ["N", 0.8324, 0.5058, 0.0135], ["N", 0.9978, 0.8364, 0.0123], ["N", 0.0025, 0.3394, 0.0115], ["Ga", 0.1677, 0.6645, 0.0505], ["Ga", 0.3359, 0.0027, 0.0503], ["Ga", 0.1672, 0.1668, 0.0498], ["Ga", 0.3349, 0.5004, 0.0489], ["Ga", 0.5006, 0.8335, 0.0488], ["Ga", 0.4996, 0.3326, 0.0487], ["Ga", 0.6654, 0.6659, 0.0487], ["Ga", 0.8321, 0.9975, 0.0502], ["Ga", 0.665, 0.1675, 0.0502], ["Ga", 0.8326, 0.5008, 0.05], ["Ga", 0.9968, 0.8332, 0.0503], ["Ga", 0.0026, 0.3361, 0.0499], ["N", 0.0, 0.5, 0.0621], ["N", 0.1667, 0.8333, 0.0621], ["N", 0.0, 0.0, 0.0621], ["N", 0.1667, 0.3333, 0.0621], ["N", 0.3333, 0.6667, 0.0621], ["N", 0.3333, 0.1667, 0.0621], ["N", 0.5, 0.5, 0.0621], ["N", 0.6667, 0.8333, 0.0621], ["N", 0.5, 0.0, 0.0621], ["N", 0.6667, 0.3333, 0.0621], ["N", 0.8333, 0.6667, 0.0621], ["N", 0.8333, 0.1667, 0.0621], ["Ga", 0.0, 0.5, 0.0997], ["Ga", 0.1667, 0.8333, 0.0997], ["Ga", 0.0, 0.0, 0.0997], ["Ga", 0.1667, 0.3333, 0.0997], ["Ga", 0.3333, 0.6667, 0.0997], ["Ga", 0.3333, 0.1667, 0.0997], ["Ga", 0.5, 0.5, 0.0997], ["Ga", 0.6667, 0.8333, 0.0997], ["Ga", 0.5, 0.0, 0.0997], ["Ga", 0.6667, 0.3333, 0.0997], ["Ga", 0.8333, 0.6667, 0.0997], ["Ga", 0.8333, 0.1667, 0.0997], ["N", 0.1667, 0.6667, 0.112], ["N", 0.3333, 1.0, 0.112], ["N", 0.1667, 0.1667, 0.112], ["N", 0.3333, 0.5, 0.112], ["N", 0.5, 0.8333, 0.112], ["N", 0.5, 0.3333, 0.112], ["N", 0.6667, 0.6667, 0.112], ["N", 0.8333, 1.0, 0.112], ["N", 0.6667, 0.1667, 0.112], ["N", 0.8333, 0.5, 0.112], ["N", 0.0, 0.8333, 0.112], ["N", 1.0, 0.3333, 0.112], ["Ga", 0.1667, 0.6667, 0.1496], ["Ga", 0.3333, 1.0, 0.1496], ["Ga", 0.1667, 0.1667, 0.1496], ["Ga", 0.3333, 0.5, 0.1496], ["Ga", 0.5, 0.8333, 0.1496], ["Ga", 0.5, 0.3333, 0.1496], ["Ga", 0.6667, 0.6667, 0.1496], ["Ga", 0.8333, 1.0, 0.1496], ["Ga", 0.6667, 0.1667, 0.1496], ["Ga", 0.8333, 0.5, 0.1496], ["Ga", 0.0, 0.8333, 0.1496], ["Ga", 1.0, 0.3333, 0.1496], ["N", 0.0, 0.5, 0.1619], ["N", 0.1667, 0.8333, 0.1619], ["N", 0.0, 0.0, 0.1619], ["N", 0.1667, 0.3333, 0.1619], ["N", 0.3333, 0.6667, 0.1619], ["N", 0.3333, 0.1667, 0.1619], ["N", 0.5, 0.5, 0.1619], ["N", 0.6667, 0.8333, 0.1619], ["N", 0.5, 0.0, 0.1619], ["N", 0.6667, 0.3333, 0.1619], ["N", 0.8333, 0.6667, 0.1619], ["N", 0.8333, 0.1667, 0.1619], ["Ga", 0.0, 0.5, 0.1994], ["Ga", 0.1667, 0.8333, 0.1994], ["Ga", 0.0, 0.0, 0.1994], ["Ga", 0.1667, 0.3333, 0.1994], ["Ga", 0.3333, 0.6667, 0.1994], ["Ga", 0.3333, 0.1667, 0.1994], ["Ga", 0.5, 0.5, 0.1994], ["Ga", 0.6667, 0.8333, 0.1994], ["Ga", 0.5, 0.0, 0.1994], ["Ga", 0.6667, 0.3333, 0.1994], ["Ga", 0.8333, 0.6667, 0.1994], ["Ga", 0.8333, 0.1667, 0.1994], ["N", 0.1667, 0.6667, 0.2117], ["N", 0.3333, 1.0, 0.2117], ["N", 0.1667, 0.1667, 0.2117], ["N", 0.3333, 0.5, 0.2117], ["N", 0.5, 0.8333, 0.2117], ["N", 0.5, 0.3333, 0.2117], ["N", 0.6667, 0.6667, 0.2117], ["N", 0.8333, 1.0, 0.2117], ["N", 0.6667, 0.1667, 0.2117], ["N", 0.8333, 0.5, 0.2117], ["N", 0.0, 0.8333, 0.2117], ["N", 1.0, 0.3333, 0.2117], ["H", 0.3333, 1.0, 0.2313], ["H", 0.1667, 0.1667, 0.2313], ["H", 0.3333, 0.5, 0.2313], ["H", 0.5, 0.8333, 0.2313], ["H", 0.6667, 0.6667, 0.2313], ["H", 0.6667, 0.1667, 0.2313], ["H", 0.8333, 0.5, 0.2313], ["H", 0.0, 0.8333, 0.2313], ["H", 1.0, 0.3333, 0.2313], ["O", 0.0321, 0.3206, 0.6214], ["Sr", 0.755, 0.0076, 0.7098], ["Sr", 0.9241, 0.7593, 0.8259], ["O", 0.3118, 0.1986, 0.5775], ["O", 0.5314, 0.2539, 0.6219], ["O", 0.2881, 0.8316, 0.7133], ["O", 0.0647, 0.5125, 0.7215], ["O", 0.9768, 0.1527, 0.687], ["O", 0.6139, 0.8031, 0.8637], ["O", 0.6475, 0.1518, 0.7045], ["O", 0.673, 0.3643, 0.7608], ["Sr", 0.3939, 0.9021, 0.7926], ["O", 0.1289, 0.7488, 0.8051], ["Sr", 0.4114, 0.0752, 0.7181], ["O", 0.5039, 0.56, 0.7433], ["O", 0.7181, 0.3632, 0.9651], ["O", 0.6508, 0.0509, 0.8008], ["O", 0.7182, 0.6908, 0.6274], ["O", 0.3069, 0.4934, 0.6858], ["Sr", 0.0534, 0.7898, 0.8926], ["Sr", 0.9806, 0.794, 0.6002], ["O", 0.3402, 0.0819, 0.7787], ["O", 0.3294, 0.672, 0.9637], ["O", 0.3637, 0.6724, 0.6342], ["Sr", 0.1234, 0.4695, 0.9417], ["Sr", 0.8939, 0.0996, 0.6452], ["O", 0.0486, 0.0207, 0.6295], ["Sr", 0.0624, 0.2694, 0.8274], ["O", 0.2347, 0.1573, 0.7271], ["Sr", 0.2936, 0.1496, 0.8205], ["O", 0.5041, 0.4634, 0.9637], ["O", 0.0795, 0.2589, 0.9121], ["O", 0.2892, 0.5458, 0.91], ["Sr", 0.1188, 0.0343, 0.6858], ["O", 0.0394, 0.6438, 0.8573], ["O", 0.5293, 0.9716, 0.5728], ["Sr", 0.654, 0.4734, 0.6025], ["Sr", 0.4905, 0.623, 0.9375], ["O", 0.1581, 0.3047, 0.9653], ["O", 0.0459, 0.497, 0.5743], ["O", 0.7323, 0.478, 0.6892], ["Zr", 0.9056, 0.3581, 0.5999], ["O", 0.3619, 0.7527, 0.8323], ["O", 0.6189, 0.7135, 0.798], ["Sr", 0.7776, 0.6889, 0.7287], ["O", 0.4171, 0.9083, 0.9106], ["O", 0.6808, 0.8406, 0.9623], ["O", 0.1961, 0.4846, 0.858], ["O", 0.5016, 0.0265, 0.9644], ["Sr", 0.8747, 0.6431, 0.6585], ["O", 0.7468, 0.8814, 0.9118], ["Sr", 0.0813, 0.5884, 0.7682], ["Zr", 0.1544, 0.1627, 0.9394], ["Sr", 0.7882, 0.95, 0.7876], ["Sr", 0.3748, 0.7299, 0.8804], ["O", 0.4127, 0.9646, 0.6205], ["O", 0.3246, 0.2659, 0.9154], ["Zr", 0.1516, 0.6211, 0.8302], ["Sr", 0.4343, 0.3079, 0.7583], ["O", 0.2146, 0.238, 0.8596], ["O", 0.8458, 0.69, 0.9639], ["Sr", 0.281, 0.851, 0.9469], ["Sr", 0.0938, 0.9695, 0.7606], ["Sr", 0.0894, 0.1777, 0.5919], ["Zr", 0.7128, 0.7139, 0.8797], ["Zr", 0.4544, 0.5984, 0.7769], ["O", 0.5263, 0.196, 0.8384], ["O", 0.9711, 0.7945, 0.6956], ["O", 0.4947, 0.6668, 0.5609], ["O", 0.7764, 0.6548, 0.572], ["O", 0.9785, 0.0133, 0.965], ["O", 0.6997, 0.5842, 0.8511], ["O", 0.0434, 0.9684, 0.9205], ["O", 0.3634, 0.4158, 0.7962], ["O", 0.1129, 0.6797, 0.6697], ["Sr", 0.3226, 0.7549, 0.595], ["O", 0.3585, 0.0828, 0.6725], ["Sr", 0.6948, 0.2824, 0.8015], ["Zr", 0.5745, 0.1223, 0.6021], ["O", 0.8645, 0.193, 0.8581], ["Sr", 0.638, 0.0088, 0.931], ["Sr", 0.295, 0.0934, 0.6274], ["O", 0.1707, 0.8282, 0.5756], ["Sr", 0.7938, 0.3735, 0.7231], ["O", 0.8397, 0.9189, 0.7447], ["Sr", 0.4773, 0.5878, 0.8363], ["Sr", 0.955, 0.0654, 0.8814], ["Sr", 0.1506, 0.324, 0.714], ["Sr", 0.5189, 0.6294, 0.6591], ["O", 0.9432, 0.9542, 0.5738], ["O", 0.03, 0.4504, 0.8081], ["O", 0.569, 0.8183, 0.6869], ["Sr", 0.6992, 0.8141, 0.5923], ["O", 0.8793, 0.1906, 0.5744], ["Zr", 0.841, 0.5267, 0.9382], ["O", 0.9987, 0.5515, 0.9663], ["Zr", 0.271, 0.3799, 0.889], ["Zr", 0.0868, 0.7029, 0.7082], ["Sr", 0.1535, 0.4997, 0.6543], ["Sr", 0.3903, 0.6749, 0.7177], ["Sr", 0.3795, 0.8613, 0.6642], ["O", 0.341, 0.6859, 0.7672], ["O", 0.0008, 0.7168, 0.7438], ["Sr", 0.5036, 0.258, 0.9423], ["O", 0.0147, 0.5894, 0.917], ["O", 0.9091, 0.8425, 0.8672], ["Sr", 0.5749, 0.3548, 0.8735], ["O", 0.2797, 0.1148, 0.9641], ["O", 0.6917, 0.3047, 0.5762], ["O", 0.8012, 0.6711, 0.9151], ["O", 0.0223, 0.0166, 0.806], ["O", 0.737, 0.166, 0.6233], ["Sr", 0.956, 0.4162, 0.8811], ["Zr", 0.8515, 0.8479, 0.9403], ["Sr", 0.6166, 0.2557, 0.6654], ["O", 0.8739, 0.497, 0.6197], ["O", 0.487, 0.5194, 0.8844], ["O", 0.7251, 0.3707, 0.9117], ["Sr", 0.6243, 0.0281, 0.8461]]}, "definitions": "The barrier for holes is the channel's valence edge less the insulator's, and that for electrons is the insulator's conduction edge less the channel's. By our own rule, the glass's valence edge passes over one filled level for every 20 anions, which in oxides usually puts it 0.2 to 0.7 eV under the highest, and with nitrogen can put it further. Its conduction edge passes over up to as many empty levels that are spread over fewer than ten atoms.", "run_times": ["r²SCAN and HSE06 on the channel's crystal (4 atoms): 11 s on 16 vCPUs (Intel Xeon).", "melt, quench and vibrations of the glass with PET-MAD, 6 runs (99 atoms): 1,773 to 1,857 s each on 4 vCPUs (AMD EPYC).", "r²SCAN relaxation of the glass in the DFT code, 6 runs (99 atoms): 308 to 1,218 s each on 16 vCPUs (AMD EPYC, Intel Xeon).", "levels of the glass in the DFT code, once with HSE06 and twice with dielectric-dependent PBE0, 6 runs (99 atoms): 259 to 737 s each on 16 vCPUs (AMD EPYC, Intel Xeon).", "melt and quench of the insulator on the channel with PET-MAD, 10 runs (287 atoms): 1,394 to 1,712 s each on 16 vCPUs (AMD EPYC).", "r²SCAN relaxation of the stack in the DFT code, 10 runs (377 atoms): 481 to 1,239 s each on 16 vCPUs (AMD EPYC, Intel Xeon)."]}